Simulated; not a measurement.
{"material": "Ni(001) on WO₃(−101) (monoclinic tungsten trioxide structure)", "family": "metal films on oxides and halides", "design": {"metal": "Ni(001)", "substrate": "WO3(-101)"}, "interface": "Ni(001) on WO₃(−101) (monoclinic tungsten trioxide structure)", "metal_structure": "fcc", "model": "A clean film on a clean face, at 0 K. It is strained to a common cell with at least six of its atoms to a layer, and never to a smaller one or a multiple of that, even where the two lattices match, so it usually meets the face at many different sites. The work of adhesion is the work to part them, or twice the metal's surface energy if that is less. The contact angle follows from it by the Young–Dupré equation.", "method": "r²SCAN+rVV10 with PAW at 450 eV, in the DFT code. The learned potential PET-MAD searched for the face's reconstruction and the film's placing, and DFT relaxed the lowest that it found, with the ceramic's lower half held and the film's outer layers rigid. There is no dipole correction. Each material's crystal and surface energy, and an insulator's band edges, were calculated once beforehand, and aren't among this design's timed runs.", "check_against_measurements": {"summary": "The work of adhesion was compared with published wetting, mostly read at second hand (Harding 1970, Ogino 1973, Li 1992, Gladkikh 2015, and others). Nearly all is of liquid drops, whose works were divided by 0.78, the median ratio of the liquids' measured tensions to the calculated surface energies. On 46 pairs, changes were 0.73 J/m² off, against 0.84 for predicting none, but changes of substrate alone were no better than predicting none, and Fe, Co and Ni on silica came out about 1 J/m² too low. So the least change is supported only for a change of metal. A single contact angle, fitted to all pairs, does better, at 0.60. Pairs that reacted in the laboratory were left out, though some are allowed here, such as Ti on MgO. The angle was not scored, and the height and the barrier are unchecked. Three pairs that were found later, on Y₂O₃ and BaTiO₃, were missed by 0.4 to 0.6 J/m², and leave those figures nearly as they are. Only 16 of the listed crystals were compared, so the rest are unchecked, as are films of Sb, Bi and compounds.", "properties": {"work of adhesion": {"bar": "missed, with an error in a change of 0.73 J/m² where at most 0.45 was allowed, and 73% of signs right where 80% were needed", "least_change_taken_as_resolved": "0.8 J/m²"}}, "failed": {"a work of adhesion's change between two substrates": "an error in a change of 0.68 J/m², against a bar of 0.45 and 0.60 for predicting no change"}}, "warnings": ["A barrier below about 1 eV may be no barrier at all, since r²SCAN's Fermi level stops near its own conduction edge, which lies up to 0.8 eV below HSE06's.", "The pair was screened for reactions by a potential with no spin, which can miss this metal's.", "There is no Hubbard U, and no spin unless the metal is a magnet, so electrons that pass to the oxide's cations are poorly described."], "work_of_adhesion_J_per_m2": 1.07, "work_to_part_J_per_m2": 1.07, "work_to_part_before_sides_relax_J_per_m2": 1.84, "work_to_part_by_PET_MAD_J_per_m2": 0.98, "given_back_as_sides_relax_J_per_m2": {"film": 0.04, "ceramic": 0.72}, "contact_angle_degrees": 129, "metal_surface_energy_J_per_m2": 2.91, "ceramic_surface_energy_mean_of_both_faces_J_per_m2": 0.78, "first_layer_above_highest_ceramic_atom_angstrom": 1.46, "first_layer_to_nearest_ceramic_atom": {"Ni–W": {"least_angstrom": 3.36, "mean_angstrom": 4.06, "film_atoms": 9, "film_atoms_near_the_least": 4, "near_means_within_angstrom": 0.35}, "Ni–O": {"least_angstrom": 1.91, "mean_angstrom": 2.74, "film_atoms": 9, "film_atoms_near_the_least": 4, "near_means_within_angstrom": 0.35}}, "in_the_top_angstrom_of_a_cell_of_the_bare_face": "2 O", "area_angstrom2": 56.6, "film_principal_strains": [0.0362, 0.0108], "angle_as_laid_between_film_shortest_in_plane_bond_and_face_shortest_repeat_degrees": 0.0, "k_mesh": [4, 3, 1], "electron_barrier_with_HSE06_edges_eV": 0.06, "ceramic_HSE06_gap_on_its_mesh_eV": 3.1, "barrier_range_over_the_middle_atoms_eV": 0.51, "barrier_definition": "The bulk's HSE06 conduction edge, lined up on the electrostatic potential at the slab's middle atoms, less the slab's r²SCAN+rVV10 Fermi level. The range is the span of those atoms' line-ups. That span is between single sites of a thin, relaxed slab, and isn't the mean's error. In 173 test designs the innermost atoms alone moved the mean by at most about 0.25 eV.", "bulk_HSE06_and_r2SCAN_edges_seconds_on_16_CPUs": 1172, "crystals": ["WO₃ is indexed in P21/c, with a = 7.277 Å, b = 7.432 Å, c = 10.402 Å, β = 132.9°, as DFT relaxed it. It started from the Crystallography Open Database's entry 2106382, which PET-MAD relaxed first."], "structure_relaxed_by_PET_MAD": {"cell_angstrom": [[0.0, 7.432, 0.0], [-7.619, 0.0, 0.0], [0.0, 0.0, 34.002]], "elements": ["W", "W", "O", "O", "O", "O", "O", "O", "O", "O", "O", "O", "O", "O", "W", "W", "W", "W", "O", "O", "O", "O", "O", "O", "O", "O", "O", "O", "O", "O", "W", "W", "W", "W", "O", "O", "O", "O", "O", "O", "O", "O", "O", "O", "O", "O", "W", "W", "W", "W", "O", "O", "O", "O", "O", "O", "O", "O", "O", "O", "O", "O", "W", "W", "Ni", "Ni", "Ni", "Ni", "Ni", "Ni", "Ni", "Ni", "Ni", "Ni", "Ni", "Ni", "Ni", "Ni", "Ni", "Ni", "Ni", "Ni", "Ni", "Ni", "Ni", "Ni", "Ni", "Ni", "Ni", "Ni", "Ni", "Ni", "Ni", "Ni", "Ni", "Ni", "Ni", "Ni", "Ni", "Ni"], "positions_angstrom": [[-3.199, 3.783, 7.18], [-3.421, 0.087, 7.182], [-3.081, 5.615, 7.352], [-3.549, 0.102, 5.5], [-3.116, 3.643, 5.501], [-3.531, 1.896, 7.521], [-4.948, 3.947, 8.006], [-5.064, 7.19, 8.013], [-1.636, 0.184, 7.977], [-1.534, 3.516, 8.002], [-1.716, 5.498, 9.701], [-7.039, 3.962, 9.605], [-7.199, 7.054, 9.626], [-5.478, 1.789, 9.605], [-1.616, 7.284, 9.821], [-5.035, 3.512, 9.832], [-5.47, 7.227, 9.907], [-1.115, 3.585, 9.886], [-4.997, 5.517, 10.19], [-3.28, 3.38, 10.058], [-3.351, 0.192, 10.033], [-1.067, 1.796, 10.076], [-1.172, 7.16, 11.707], [-1.157, 3.978, 11.703], [-5.533, 3.433, 11.713], [-5.512, 0.277, 11.705], [-5.001, 5.64, 13.18], [-3.254, 0.377, 13.228], [-3.35, 3.508, 13.229], [-1.046, 1.931, 13.272], [-5.446, 3.93, 13.497], [-1.131, 0.16, 13.502], [-1.663, 3.876, 13.569], [-4.968, 0.214, 13.574], [-1.732, 5.647, 13.822], [-7.066, 7.246, 13.88], [-7.153, 4.08, 13.88], [-5.395, 1.929, 13.898], [-4.81, 4.008, 15.403], [-4.876, 7.206, 15.432], [-1.721, 0.299, 15.407], [-1.628, 3.475, 15.441], [-1.413, 5.577, 17.08], [-7.007, 3.726, 16.948], [-7.13, 7.411, 16.938], [-5.142, 1.866, 17.093], [-1.612, 7.42, 17.172], [-4.913, 3.709, 17.17], [-5.378, 7.391, 17.221], [-1.139, 3.671, 17.229], [-5.202, 5.567, 17.548], [-3.192, 3.703, 17.607], [-3.329, 0.018, 17.61], [-1.284, 1.847, 17.553], [-1.047, 7.2, 19.17], [-0.817, 3.96, 19.183], [-5.484, 3.513, 19.188], [-5.691, 0.23, 19.175], [-6.798, 5.622, 20.325], [-7.576, 7.417, 22.002], [-6.578, 3.657, 22.021], [-7.353, 1.889, 20.278], [-6.913, 3.744, 20.2], [-7.23, 0.026, 20.173], [-5.244, 3.686, 23.391], [-2.748, 3.688, 23.505], [-7.881, 3.694, 23.382], [-5.23, 1.191, 23.541], [-2.786, 1.214, 23.532], [-7.863, 1.224, 23.416], [-5.228, 6.184, 23.534], [-2.78, 6.159, 23.527], [-7.849, 6.161, 23.41], [-6.567, 4.928, 25.086], [-4.03, 4.903, 25.11], [-1.442, 4.928, 25.076], [-6.569, 2.452, 25.089], [-4.03, 2.474, 25.114], [-1.445, 2.452, 25.08], [-6.57, -0.027, 25.111], [-4.011, -0.03, 25.148], [-1.478, -0.028, 25.116], [-5.288, 3.689, 26.768], [-2.749, 3.689, 26.768], [-7.828, 3.689, 26.768], [-5.288, 1.211, 26.768], [-2.749, 1.211, 26.768], [-7.828, 1.211, 26.768], [-5.288, 6.166, 26.768], [-2.749, 6.166, 26.768], [-7.828, 6.166, 26.768], [-6.558, 4.928, 28.502], [-4.019, 4.928, 28.502], [-1.479, 4.928, 28.502], [-6.558, 2.45, 28.502], [-4.019, 2.45, 28.502], [-1.479, 2.45, 28.502], [-6.558, -0.027, 28.502], [-4.019, -0.027, 28.502], [-1.479, -0.027, 28.502]]}, "structure_relaxed_by_DFT": {"cell_angstrom": [[0.0, 7.432, 0.0], [-7.619, 0.0, 0.0], [0.0, 0.0, 34.002]], "elements": ["W", "W", "O", "O", "O", "O", "O", "O", "O", "O", "O", "O", "O", "O", "W", "W", "W", "W", "O", "O", "O", "O", "O", "O", "O", "O", "O", "O", "O", "O", "W", "W", "W", "W", "O", "O", "O", "O", "O", "O", "O", "O", "O", "O", "O", "O", "W", "W", "W", "W", "O", "O", "O", "O", "O", "O", "O", "O", "O", "O", "O", "O", "W", "W", "Ni", "Ni", "Ni", "Ni", "Ni", "Ni", "Ni", "Ni", "Ni", "Ni", "Ni", "Ni", "Ni", "Ni", "Ni", "Ni", "Ni", "Ni", "Ni", "Ni", "Ni", "Ni", "Ni", "Ni", "Ni", "Ni", "Ni", "Ni", "Ni", "Ni", "Ni", "Ni", "Ni", "Ni", "Ni", "Ni"], "positions_angstrom": [[-3.199, 3.783, 7.18], [-3.421, 0.087, 7.182], [-3.081, 5.615, 7.352], [-3.549, 0.102, 5.5], [-3.116, 3.643, 5.501], [-3.531, 1.896, 7.521], [-4.948, 3.947, 8.006], [-5.064, 7.19, 8.013], [-1.636, 0.184, 7.977], [-1.534, 3.516, 8.002], [-1.716, 5.498, 9.701], [-7.039, 3.962, 9.605], [-7.199, 7.054, 9.626], [-5.478, 1.789, 9.605], [-1.616, 7.284, 9.821], [-5.035, 3.512, 9.832], [-5.47, 7.227, 9.907], [-1.115, 3.585, 9.886], [-4.997, 5.517, 10.19], [-3.28, 3.38, 10.058], [-3.351, 0.192, 10.033], [-1.067, 1.796, 10.076], [-1.172, 7.16, 11.707], [-1.157, 3.978, 11.703], [-5.533, 3.433, 11.713], [-5.512, 0.277, 11.705], [-5.001, 5.64, 13.18], [-3.254, 0.377, 13.228], [-3.35, 3.508, 13.229], [-1.046, 1.931, 13.272], [-5.446, 3.93, 13.497], [-1.131, 0.16, 13.502], [-1.663, 3.876, 13.569], [-4.968, 0.214, 13.574], [-1.734, 5.657, 13.795], [-7.062, 7.236, 13.862], [-7.16, 4.087, 13.86], [-5.409, 1.938, 13.877], [-4.823, 4.029, 15.374], [-4.855, 7.204, 15.394], [-1.712, 0.318, 15.381], [-1.649, 3.472, 15.406], [-1.468, 5.588, 17.007], [-7.02, 3.772, 16.926], [-7.128, 7.393, 16.914], [-5.152, 1.876, 16.995], [-1.629, 7.451, 17.177], [-4.905, 3.723, 17.168], [-5.382, 7.42, 17.202], [-1.147, 3.716, 17.21], [-5.16, 5.584, 17.498], [-3.191, 3.685, 17.618], [-3.341, 0.065, 17.622], [-1.276, 1.863, 17.501], [-1.046, 7.187, 19.117], [-0.86, 4.002, 19.156], [-5.492, 3.502, 19.124], [-5.663, 0.275, 19.138], [-6.762, 5.633, 20.234], [-7.544, 7.424, 21.937], [-6.624, 3.658, 21.949], [-7.389, 1.9, 20.183], [-6.936, 3.758, 20.136], [-7.212, 0.041, 20.113], [-5.254, 3.698, 23.328], [-2.752, 3.7, 23.441], [-7.921, 3.705, 23.347], [-5.239, 1.209, 23.467], [-2.766, 1.235, 23.46], [-7.866, 1.247, 23.364], [-5.24, 6.187, 23.455], [-2.764, 6.163, 23.459], [-7.87, 6.156, 23.358], [-6.568, 4.942, 25.042], [-4.041, 4.922, 25.061], [-1.466, 4.944, 25.055], [-6.567, 2.46, 25.046], [-4.036, 2.476, 25.064], [-1.465, 2.456, 25.056], [-6.562, -0.017, 25.048], [-4.02, -0.019, 25.08], [-1.49, -0.016, 25.06], [-5.294, 3.7, 26.769], [-2.754, 3.7, 26.769], [-7.833, 3.7, 26.769], [-5.294, 1.222, 26.769], [-2.754, 1.222, 26.769], [-7.833, 1.222, 26.769], [-5.294, 6.177, 26.769], [-2.754, 6.177, 26.769], [-7.833, 6.177, 26.769], [-6.564, 4.938, 28.502], [-4.024, 4.938, 28.502], [-1.484, 4.938, 28.502], [-6.564, 2.461, 28.502], [-4.024, 2.461, 28.502], [-1.484, 2.461, 28.502], [-6.564, -0.017, 28.502], [-4.024, -0.017, 28.502], [-1.484, -0.017, 28.502]]}, "notes_on_the_results": {"warnings": ["The ceramic's top, from which the height is taken, is at its highest O, and 0.38 Å above the bare face's. Of the atoms in its outer 1 Å, 2 of 2 O have risen by 0.37 to 0.38 Å."]}, "run_times": ["search of a film's placings with PET-MAD (100 atoms): 112 s on 16 vCPUs (AMD EPYC).", "r²SCAN+rVV10 relaxation of a slab, 5 runs (36 to 100 atoms): 83 to 4,165 s each on 16 vCPUs (AMD EPYC, Intel Xeon).", "r²SCAN+rVV10 levels of a slab (100 atoms): 415 s on 16 vCPUs (AMD EPYC)."]}